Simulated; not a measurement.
{"material": "amorphous SiO₂/largely crystalline HfO₂ with an oxide layer of 50% Ac and 50% Ce, at 3.6×10¹⁴ cations/cm²", "family": "thinner and thicker dipole layers between amorphous silica and largely crystalline hafnia", "design": {"dopant": "Ce", "codopant": "Ac", "share": 50, "cations": 4}, "added_cations_1e14_per_cm2": {"Ac": 1.81, "Ce": 1.81}, "method": "Learned potentials made this structure. NEP89 quenched the two films, and PET-MAD relaxed them, and then, with every mass set to 25 u, melted the middle of the stack at 5000 K, held it at 3200 K for 4.5 ps, cooled it to 1400 K in 9 ps and then to 100 K, and relaxed it. r²SCAN at 500 eV (PAW, Γ point, dipole correction) then relaxed it for up to 12 steps, towards 0.12 eV/Å. Atoms tagged 0 stayed where the potentials put them, and those tagged 2 moved as one body. The undoped stacks' and crystalline oxides' values were calculated beforehand in the DFT code, with the same PAW files. A threshold shift is the vacuum step of a blank, which is the same stack with a layer of HfO₂, less this stack's. The blank's layer has as many cations as this one. What HSE06 adds to the blank is taken from a blank with eight. No cell was tested for whether bonds still join the silica to the hafnia.", "check_against_measurements": "At this dose the method failed its check. With La, Al and Y, mean shifts from the blank were 0.165 V off, where predicting no shift gives 0.166, though the three came out in the measured order. From the stack with no layer, which wasn't the check's zero, they were 0.05 V off. The measured values were interpolated or scaled from other doses, and the other elements and quantities are unchecked at this one. No measured shift was compared for Ac. No measured shift was compared for Ce.", "limits": "There is no silicon channel, gate metal or fixed charge, and the layer was put at the interface by hand. The potentials have no explicit long-range electrostatics. PET-MAD's energies favour large dipoles more than r²SCAN's do, so it probably exaggerates differences between layers. The slab's free faces can set its gap. The melt's height is fixed by an assumed volume for each oxide, which the added thickness mostly repeats.", "note": "This is one small glass. Its step scatters from glass to glass by 0.6 to 1.2 V, depending on the layer, so only the mean of many is a prediction. A state's shares are as the DFT code divides it among the atoms, and another division would give other shares.", "zero_of_the_shifts": "The blank only adds HfO₂ to HfO₂, which should shift nothing, yet its vacuum step lies 0.21 ± 0.05 V from that of the stack with no layer, for an unknown cause. So the zero of these shifts is unsure by about that much, and those from the blank were mostly more negative than the measured ones.", "threshold_shift_of_all_cells_V": {"mean": -0.385, "standard_error": 0.079, "cells": 124, "mean_from_the_stack_with_no_layer": -0.179}, "r2SCAN": {"vacuum_step_hafnia_less_silica_eV": -0.135, "slab_gap_eV": 1.882, "highest_filled_state_shares": {"O": 0.95, "Si": 0.0, "Hf": 0.05, "Ac": 0.0, "Ce": 0.0}, "lowest_empty_state_shares": {"O": 0.03, "Si": 0.0, "Hf": 0.0, "Ac": 0.0, "Ce": 0.97}, "threshold_shift_V": -2.341, "largest_force_left_eV_per_angstrom": 0.115, "dopants": {"Ac": {"effective_coordination_number": 4.63, "oxygen_bond_angstrom": 2.478, "share_of_its_oxygens_on_Si": 0.2, "share_of_its_oxygens_on_Hf": 0.8}, "Ce": {"effective_coordination_number": 5.58, "oxygen_bond_angstrom": 2.256, "share_of_its_oxygens_on_Si": 0.38, "share_of_its_oxygens_on_Hf": 0.62}}, "Si_O_Si_bridges": 44, "oxygens_on_one_Si": 7, "O_O_bonds": 0}, "structure_from_the_learned_potentials": {"cell_angstrom": [10.5, 10.5, 28.0], "elements": "O O O O O O Si Si Si O O O Si O Si Si Si Si O O O O O Si O O O Si O O Si O O O Si O O O Si O O Si O O O O O Si Si O Si O O O O O Si O O Si O Si O Si Si Si O O Si O O O O Hf Hf O Hf Hf O O Hf O O O Hf O O O O O O O Hf O Hf O O O O O Hf Hf O O O Hf Hf Hf O Hf O Hf O O O Hf O Hf O O O O O Hf O O O O O Hf O O Hf O Hf O O O Hf O O Hf Hf O O Ac O Ac O Ce O O Ce O O", "tags": "11001100000011010001100001110101101101101100000100001011100001010101011112222112122221212122212121222122211211112112121221211112221211111111221211111111111", "positions_angstrom": [[5.754, 9.023, 15.057], [2.117, 6.843, 15.087], [2.245, 6.961, 5.948], [9.739, 0.756, 5.161], [1.09, 1.051, 11.16], [6.721, 10.244, 10.361], [4.377, 3.445, 6.729], [8.325, 4.834, 6.51], [2.793, 5.748, 6.876], [3.972, 4.904, 6.097], [1.731, 2.239, 8.8], [9.006, 8.667, 5.489], [5.96, 2.795, 15.449], [3.651, 9.28, 12.655], [6.05, 4.673, 8.738], [7.666, 0.5, 11.466], [5.438, 9.182, 6.566], [8.047, 7.608, 6.286], [8.058, 1.578, 6.932], [2.926, 5.723, 10.602], [4.008, 7.996, 10.294], [2.16, 9.079, 7.699], [0.265, 2.458, 6.738], [9.608, 6.411, 8.521], [4.755, 3.789, 8.29], [6.977, 3.982, 9.876], [0.695, 4.356, 17.056], [0.122, 10.222, 11.192], [3.973, 8.956, 5.89], [0.735, 5.071, 12.022], [6.451, 1.424, 6.81], [7.216, 2.071, 11.608], [4.944, 3.719, 14.616], [10.213, 9.863, 7.368], [9.941, 4.686, 11.06], [10.402, 3.342, 10.274], [1.187, 9.284, 5.291], [5.47, 5.992, 9.496], [2.339, 4.721, 11.714], [9.506, 5.06, 7.622], [9.555, 5.92, 10.072], [4.856, 4.864, 13.479], [5.422, 9.258, 8.209], [1.712, 4.614, 7.348], [3.032, 2.526, 6.616], [6.487, 8.022, 6.159], [5.645, 2.652, 6.098], [3.946, 6.513, 9.655], [9.346, 2.083, 6.072], [3.34, 6.514, 8.189], [2.411, 8.58, 6.163], [6.914, 4.845, 7.357], [7.308, 2.453, 14.613], [8.411, 7.38, 7.895], [0.605, 9.397, 9.856], [9.157, 0.362, 10.88], [1.253, 2.412, 10.328], [0.404, 7.352, 8.292], [8.251, 6.157, 5.573], [1.647, 2.975, 7.37], [6.047, 0.08, 6.006], [3.91, 9.312, 11.148], [5.942, 1.275, 8.343], [7.134, 3.68, 11.468], [10.173, 9.781, 5.748], [5.593, 10.487, 9.248], [8.738, 3.546, 5.588], [4.224, 0.067, 10.2], [0.667, 8.96, 8.312], [5.941, 4.394, 12.305], [0.223, 9.374, 12.524], [2.391, 3.23, 11.122], [8.897, 3.309, 17.031], [2.086, 4.48, 21.306], [9.083, 4.473, 21.312], [0.334, 0.338, 21.015], [0.339, 7.063, 22.408], [7.443, 7.989, 18.618], [5.64, 9.509, 19.108], [7.337, 5.588, 21.028], [9.198, 0.25, 17.616], [7.337, 0.339, 21.021], [5.588, 5.919, 22.839], [0.318, 3.06, 20.824], [3.835, 1.81, 22.407], [9.229, 5.336, 15.19], [2.084, 0.67, 22.824], [5.59, 6.996, 18.916], [5.582, 3.108, 22.792], [2.104, 9.48, 19.079], [2.094, 8.363, 22.771], [3.853, 8.312, 20.819], [0.33, 1.811, 22.406], [0.24, 6.864, 16.936], [3.844, 7.065, 22.407], [7.297, 1.081, 17.375], [9.09, 8.36, 22.784], [9.14, 6.917, 18.857], [2.09, 5.923, 22.83], [2.077, 3.11, 22.774], [5.589, 9.725, 21.303], [0.328, 8.018, 18.71], [9.086, 0.665, 22.832], [3.838, 0.339, 21.013], [5.594, 8.361, 22.782], [7.442, 2.824, 18.613], [5.313, 0.471, 17.699], [5.588, 4.474, 21.315], [3.921, 9.47, 17.166], [3.86, 3.132, 18.74], [2.021, 3.804, 19.255], [5.494, 5.533, 17.471], [5.58, 0.665, 22.83], [5.573, 1.883, 19.038], [2.159, 6.916, 18.632], [7.333, 1.811, 22.414], [9.123, 9.431, 19.204], [9.085, 9.724, 21.305], [3.659, 4.461, 17.23], [9.092, 5.918, 22.836], [3.843, 3.06, 20.826], [0.264, 9.372, 17.2], [3.841, 5.587, 21.022], [2.047, 10.473, 17.196], [8.622, 4.282, 11.957], [5.594, 4.365, 19.154], [7.33, 6.298, 17.19], [9.076, 3.108, 22.79], [7.331, 3.058, 20.829], [2.087, 9.729, 21.299], [7.816, 9.136, 17.001], [0.335, 5.586, 21.022], [3.901, 8.118, 18.686], [3.409, 1.436, 17.766], [0.153, 3.062, 18.627], [0.605, 1.418, 17.497], [7.53, 10.279, 12.882], [5.326, 1.316, 15.741], [2.104, 5.849, 16.867], [4.076, 6.916, 16.885], [0.333, 8.31, 20.822], [7.341, 7.065, 22.414], [9.221, 5.472, 17.172], [7.343, 8.309, 20.824], [2.094, 9.742, 15.322], [9.546, 3.157, 14.788], [5.052, 6.336, 14.058], [0.227, 8.47, 14.738], [9.083, 1.69, 19.091], [7.24, 10.493, 14.999], [3.295, 4.769, 12.982], [9.037, 4.323, 19.168], [3.936, 8.162, 14.846], [9.296, 0.421, 15.46], [6.278, 3.622, 16.828]]}, "structure_after_r2SCAN": {"cell_angstrom": [10.5, 10.5, 28.0], "elements": "O O O O O O Si Si Si O O O Si O Si Si Si Si O O O O O Si O O O Si O O Si O O O Si O O O Si O O Si O O O O O Si Si O Si O O O O O Si O O Si O Si O Si Si Si O O Si O O O O Hf Hf O Hf Hf O O Hf O O O Hf O O O O O O O Hf O Hf O O O O O Hf Hf O O O Hf Hf Hf O Hf O Hf O O O Hf O Hf O O O O O Hf O O O O O Hf O O Hf O Hf O O O Hf O O Hf Hf O O Ac O Ac O Ce O O Ce O O", "tags": "11001100000011010001100001110101101101101100000100001011100001010101011112222112122221212122212121222122211211112112121221211112221211111111221211111111111", "positions_angstrom": [[5.752, 9.578, 14.953], [2.239, 7.11, 14.988], [2.245, 6.961, 5.948], [9.739, 0.756, 5.161], [1.073, 1.086, 11.145], [6.668, 10.265, 10.38], [4.377, 3.445, 6.729], [8.325, 4.834, 6.51], [2.793, 5.748, 6.876], [3.972, 4.904, 6.097], [1.731, 2.239, 8.8], [9.006, 8.667, 5.489], [6.226, 3.276, 15.356], [3.471, 9.455, 12.541], [6.05, 4.673, 8.738], [7.676, 0.56, 11.403], [5.438, 9.182, 6.566], [8.047, 7.608, 6.286], [8.058, 1.578, 6.932], [2.956, 5.739, 10.607], [3.993, 8.037, 10.268], [2.16, 9.079, 7.699], [0.265, 2.458, 6.738], [9.608, 6.411, 8.521], [4.755, 3.789, 8.29], [7.027, 4.005, 9.832], [0.87, 4.679, 16.86], [0.078, 10.277, 11.136], [3.973, 8.956, 5.89], [0.768, 5.07, 12.022], [6.451, 1.424, 6.81], [7.183, 2.12, 11.556], [5.281, 4.394, 14.662], [10.213, 9.863, 7.368], [9.968, 4.714, 11.05], [10.429, 3.385, 10.25], [1.187, 9.284, 5.291], [5.475, 6.008, 9.473], [2.385, 4.738, 11.726], [9.506, 5.06, 7.622], [9.581, 5.952, 10.073], [4.929, 5.201, 13.308], [5.422, 9.258, 8.209], [1.712, 4.614, 7.348], [3.032, 2.526, 6.616], [6.487, 8.022, 6.159], [5.645, 2.652, 6.098], [3.959, 6.542, 9.653], [9.346, 2.083, 6.072], [3.34, 6.514, 8.189], [2.411, 8.58, 6.163], [6.914, 4.845, 7.357], [7.531, 2.894, 14.479], [8.411, 7.38, 7.895], [0.631, 9.432, 9.836], [9.139, 0.438, 10.725], [1.268, 2.442, 10.325], [0.404, 7.352, 8.292], [8.251, 6.157, 5.573], [1.647, 2.975, 7.37], [6.047, 0.08, 6.006], [3.796, 9.383, 11.054], [5.942, 1.275, 8.343], [7.153, 3.733, 11.439], [10.173, 9.781, 5.748], [5.574, 10.495, 9.241], [8.738, 3.546, 5.588], [4.16, 0.111, 10.095], [0.667, 8.96, 8.312], [5.943, 4.517, 12.172], [0.13, 9.427, 12.457], [2.412, 3.247, 11.125], [9.087, 3.679, 16.92], [2.234, 4.875, 21.155], [9.231, 4.869, 21.161], [0.482, 0.734, 20.864], [0.487, 7.459, 22.257], [7.594, 8.402, 18.46], [5.802, 9.906, 18.936], [7.485, 5.984, 20.876], [9.358, 0.637, 17.462], [7.485, 0.735, 20.87], [5.736, 6.315, 22.688], [0.466, 3.456, 20.672], [3.983, 2.206, 22.256], [9.438, 5.793, 15.086], [2.232, 1.066, 22.674], [5.75, 7.382, 18.78], [5.731, 3.503, 22.641], [2.229, 9.868, 18.932], [2.242, 8.759, 22.62], [4.001, 8.708, 20.668], [0.478, 2.207, 22.256], [0.41, 7.182, 16.894], [3.992, 7.461, 22.256], [7.437, 1.422, 17.256], [9.238, 8.756, 22.634], [9.264, 7.308, 18.732], [2.238, 6.319, 22.68], [2.225, 3.505, 22.622], [5.737, 10.12, 21.152], [0.476, 8.392, 18.596], [9.234, 1.061, 22.681], [3.986, 0.735, 20.862], [5.742, 8.757, 22.631], [7.594, 3.173, 18.501], [5.421, 0.873, 17.524], [5.737, 4.87, 21.164], [4.045, 9.854, 17.039], [3.997, 3.501, 18.598], [2.164, 4.23, 19.085], [5.666, 5.913, 17.353], [5.728, 1.06, 22.679], [5.7, 2.262, 18.876], [2.341, 7.308, 18.509], [7.481, 2.207, 22.263], [9.249, 9.819, 19.049], [9.233, 10.12, 21.154], [3.85, 4.823, 17.095], [9.24, 6.313, 22.685], [3.991, 3.456, 20.675], [0.391, 9.718, 17.061], [3.989, 5.983, 20.871], [2.173, 10.819, 17.038], [8.645, 4.319, 11.926], [5.725, 4.75, 19.026], [7.478, 6.719, 17.022], [9.224, 3.504, 22.639], [7.479, 3.454, 20.678], [2.235, 10.125, 21.148], [8.016, 9.49, 16.786], [0.483, 5.981, 20.87], [4.064, 8.498, 18.544], [3.519, 1.819, 17.605], [0.305, 3.433, 18.468], [0.741, 1.782, 17.327], [7.655, 10.362, 12.824], [5.49, 1.841, 15.616], [2.278, 6.175, 16.78], [4.252, 7.287, 16.718], [0.481, 8.706, 20.671], [7.489, 7.461, 22.263], [9.341, 5.85, 17.066], [7.491, 8.705, 20.673], [2.214, 9.983, 15.202], [9.869, 3.524, 14.731], [4.977, 6.775, 13.516], [0.208, 8.596, 14.735], [9.248, 2.061, 18.948], [7.38, 10.9, 14.891], [3.352, 4.766, 12.992], [9.196, 4.706, 19.025], [3.992, 8.526, 14.711], [9.429, 0.863, 15.32], [6.543, 4.027, 16.774]]}, "run_times": ["melt and quench of 2 cells with the learned potential PET-MAD, 64 runs (155 atoms): 1,849 to 4,348 s each on 4 vCPUs (AMD EPYC, Intel Xeon).", "r²SCAN relaxation, 128 runs (155 atoms): 403 to 8,822 s each on 16 vCPUs (AMD EPYC, Intel Xeon).", "HSE06 single point, 4 runs (155 atoms): 722 to 1,228 s each on 16 vCPUs (AMD EPYC, Intel Xeon)."]}